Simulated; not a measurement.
{"formula": "Zr6RuPd", "space_group": "I4/mmm", "property": "relaxed structure and formation energy", "method": {"name": "r²SCAN", "program": "dft", "known_error": "On alloys and other crystals with few anions or none in our tests, it missed measured formation enthalpies by 0.05 eV per atom and volumes by 1.5% on average. Its competing phases and elements may have used any of our builds. Put on one zero, their energies agreed within 0.13 meV per atom in nine of ten, but about one magnetic run in fifty ended in another state."}, "notes": ["A learned potential took the relaxation's first steps, and DFT finished it. No distortion of lower symmetry was looked for, except any that an order of spins or orbitals brings, so the crystal may be unstable against one.", "The hull is built from a list of measured and predicted phases of these elements, in the same method. Most of those were relaxed by a learned potential and then loosely by DFT, which in a few left the potential's cell as it was.", "In our tests the cohesive energies of 22 transition metals missed by 0.4 eV per atom on average, and a compound carries its elements' errors in proportion.", "The states at the Fermi level are averaged over about 0.1 eV.", "A label such as Zr1 counts that element's sites, in the structure's order.", "Our list of phases has no other structure of this formula, so none was compared."], "values": {"formation_energy_eV_per_atom": -0.319, "energy_above_hull_meV_per_atom": 45, "cohesive_energy_eV_per_atom": 5.89, "band_gap_eV": 0.0, "states_at_fermi_level_per_eV_per_atom": 1.0, "unenhanced_sommerfeld_coefficient_mJ_per_K2_per_mol_of_atoms": 2.37, "density_g_per_cm3": 7.66, "volume_Å3_per_atom": 20.45, "magnetic_order": "none", "dimensions_of_bonding": 3, "is_polar": false, "nearest_neighbours_Å": {"Zr–Pd": 2.85, "Zr–Ru": 2.85, "Zr–Zr": 3.13}, "neighbours": {"Zr1": "12 Zr (4 at 3.13, 4 at 3.16 and 4 at 3.31 Å)", "Zr2": "2 Ru at 2.85 Å, 2 Pd at 2.85 Å and 9 Zr at 3.13 to 3.31 Å", "Ru": "8 Zr at 2.85 Å and 4 Pd at 3.31 Å", "Pd": "8 Zr at 2.85 Å and 4 Ru at 3.31 Å"}, "lowest_mixture_of_other_formulas": [{"formula": "Zr2Pd", "space_group": "I4/mmm", "share_of_atoms": 0.375, "formation_energy_eV_per_atom": -0.49, "structure_is_from": "the Materials Project"}, {"formula": "Zr", "share_of_atoms": 0.375}, {"formula": "ZrRu", "space_group": "Pm-3m", "share_of_atoms": 0.25, "formation_energy_eV_per_atom": -0.72, "structure_is_from": "the Materials Project"}], "energy_above_that_mixture_meV_per_atom": 45}, "structure": {"cell": {"a": 4.681, "c": 14.931}, "sites": [["Zr", "4e", 0, 0, 0.2485], ["Zr", "8g", 0, 0.5, 0.1095], ["Ru", "2a", 0, 0, 0], ["Pd", "2b", 0, 0, 0.5]], "relaxed_in": "r²SCAN", "before_relaxation": {"source": "a calculated one from the Alexandria database", "space_group": "I4/mmm", "cell": {"a": 4.698, "c": 14.95}, "sites": [["Zr", "4e", 0, 0, 0.2487], ["Zr", "8g", 0, 0.5, 0.1102], ["Ru", "2a", 0, 0, 0], ["Pd", "2b", 0, 0, 0.5]]}}, "notes_on_the_results": {"notes": ["The formation energy is relative to ω-Zr (lower in r²SCAN than its usual form), hcp Ru and fcc Pd (ferromagnetic in r²SCAN, unlike the real metal; the moments lower that metal by about 10 meV per Pd atom).", "No lower state came from starting with parallel or opposed spins."]}, "run_times": {"relaxation_and_ground_state": ["The learned potential PET-MAD, first guess at the structure, which DFT may not use (8 atoms): 10 s on 4 vCPUs (AMD EPYC).", "r²SCAN single point, 18 runs (8 atoms): from 9 s (75 k-points, spin-polarised) to 27 s (243 k-points, spin-polarised, light settings) on 4 vCPUs (AMD EPYC), summing to 4.8 min.", "r²SCAN relaxation (8 atoms, 243 k-points, 5 steps): 14 s on 4 vCPUs (AMD EPYC).", "r²SCAN single point with band energies (8 atoms, 288 k-points, bands at 128 k-points): 14 s on 4 vCPUs (AMD EPYC).", "Together these used 22 vCPU-minutes."]}}